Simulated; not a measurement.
{"formula": "Nb4GaC2Sb", "space_group": "P-6m2", "property": "relaxed structure and formation energy", "method": {"name": "r²SCAN", "program": "dft", "known_error": "On alloys and other crystals with few anions or none in our tests, it missed measured formation enthalpies by 0.05 eV per atom and volumes by 1.5% on average. Its competing phases and elements may have used any of our builds. Put on one zero, their energies agreed within 0.13 meV per atom in nine of ten, but about one magnetic run in fifty ended in another state."}, "notes": ["A learned potential took the relaxation's first steps, and DFT finished it. No distortion of lower symmetry was looked for, except any that an order of spins or orbitals brings, so the crystal may be unstable against one.", "The values with spin–orbit coupling rest on a further run, with no atom moved. All the others leave it out.", "The hull is built from a list of measured and predicted phases of these elements, in the same method. Most of those were relaxed by a learned potential and then loosely by DFT, which in a few left the potential's cell as it was.", "In our tests the cohesive energies of 22 transition metals missed by 0.4 eV per atom on average, and a compound carries its elements' errors in proportion.", "The states at the Fermi level are averaged over about 0.1 eV.", "A label such as Nb1 counts that element's sites, in the structure's order.", "Our list of phases has no other structure of this formula, so none was compared."], "values": {"formation_energy_eV_per_atom": -0.52, "energy_above_hull_meV_per_atom": 53, "cohesive_energy_eV_per_atom": 6.31, "band_gap_eV": 0.0, "states_at_fermi_level_per_eV_per_atom": 0.34, "unenhanced_sommerfeld_coefficient_mJ_per_K2_per_mol_of_atoms": 0.79, "density_g_per_cm3": 8.02, "volume_Å3_per_atom": 15.19, "magnetic_order": "none", "formation_energy_with_spin_orbit_eV_per_atom": -0.52, "band_gap_with_spin_orbit_eV": 0.0, "states_at_fermi_level_with_spin_orbit_per_eV_per_atom": 0.34, "dimensions_of_bonding": 3, "is_polar": false, "nearest_neighbours_Å": {"Nb–C": 2.21, "Nb–Ga": 2.82, "Nb–Sb": 2.89}, "neighbours": {"Nb1": "3 C at 2.21 Å, 3 Sb at 2.89 Å and 9 Nb (3 at 2.98 and 6 at 3.26 Å)", "Nb2": "3 C at 2.21 Å, 3 Ga at 2.82 Å and 9 Nb (3 at 2.98 and 6 at 3.26 Å)", "Ga": "6 Nb at 2.82 Å and 6 Ga at 3.26 Å [distorted anticuboctahedron]", "C": "6 Nb at 2.21 Å [CNb₆ octahedron, angles 85 to 95°]", "Sb": "6 Nb at 2.89 Å and 6 Sb at 3.26 Å [anticuboctahedron]"}, "lowest_mixture_of_other_formulas": [{"formula": "Nb2GaC", "space_group": "P6_3/mmc", "share_of_atoms": 0.35, "formation_energy_eV_per_atom": -0.604, "structure_is_from": "the Materials Project"}, {"formula": "Nb6C5", "space_group": "C2/m", "share_of_atoms": 0.275, "formation_energy_eV_per_atom": -0.699, "structure_is_from": "the Materials Project"}, {"formula": "NbSb2", "space_group": "C2/m", "share_of_atoms": 0.188, "formation_energy_eV_per_atom": -0.319, "structure_is_from": "the Materials Project"}, {"formula": "Nb3GaC", "space_group": "Cmcm", "share_of_atoms": 0.188, "formation_energy_eV_per_atom": -0.582, "structure_is_from": "OQMD"}], "energy_above_that_mixture_meV_per_atom": 53}, "structure": {"cell": {"a": 3.258, "c": 13.213}, "sites": [["Nb", "2g", 0, 0, 0.3336], ["Nb", "2h", "1/3", "2/3", 0.1589], ["Ga", "1a", 0, 0, 0], ["C", "2i", "2/3", "1/3", 0.246], ["Sb", "1d", "1/3", "2/3", 0.5]], "relaxed_in": "r²SCAN", "before_relaxation": {"source": "a calculated one from the Open Quantum Materials Database", "space_group": "P-6m2", "cell": {"a": 3.261, "c": 13.376}, "sites": [["Nb", "2g", 0, 0, 0.3341], ["Nb", "2h", "1/3", "2/3", 0.159], ["Ga", "1a", 0, 0, 0], ["C", "2i", "2/3", "1/3", 0.2463], ["Sb", "1d", "1/3", "2/3", 0.5]]}}, "notes_on_the_results": {"notes": ["Through its 3 C, each Nb shares edges with 3 Nb, and corners with 9 Nb (Nb–C–Nb 95 to 180°). That count leaves out Ga and Sb.", "The formation energy is relative to bcc Nb, α-Ga, graphite and rhombohedral Sb.", "No lower state came from starting with parallel or opposed spins."]}, "run_times": {"relaxation_and_ground_state": ["The learned potential PET-MAD, first guess at the structure, which DFT may not use (8 atoms): 13 s on 4 vCPUs (AMD EPYC).", "r²SCAN single point, 10 runs: from 7 s (8 atoms, 363 k-points, light settings) to 42 s (16 atoms, 242 k-points, spin-polarised, light settings) on 4 vCPUs (AMD EPYC), summing to 2.7 min.", "r²SCAN single point, 2 runs (16 atoms, 288 k-points, spin-polarised, light settings): 21 to 23 s each on 16 vCPUs (AMD EPYC).", "r²SCAN relaxation (8 atoms, 432 k-points, 5 steps): 17 s on 4 vCPUs (AMD EPYC).", "r²SCAN relaxation (8 atoms, 900 k-points, 4 steps): 11 s on 16 vCPUs (AMD EPYC).", "r²SCAN single point with band energies (8 atoms, 432 k-points, bands at 150 k-points): 23 s on 4 vCPUs (AMD EPYC).", "r²SCAN single point with density of states (8 atoms, 243 k-points, 1,944-point k-mesh for the density of states): 19 s on 4 vCPUs (AMD EPYC).", "r²SCAN+SOC single point with density of states (8 atoms, 243 k-points, 1,944-point k-mesh for the density of states): 15 s on 16 vCPUs (AMD EPYC).", "Together these used 34 vCPU-minutes."]}}